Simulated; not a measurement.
{"formula": "MgSnN2", "space_group": "I-42d", "property": "point defect", "of": {"defect": "N on Sn's site"}, "method": {"name": "r²SCAN supercell at one k-point, searched from several starting structures in PBEsol, corrected for its size, and set against HSE06's band edges", "program": "VASP 6.6.1, with our DFT code for the band edges and the permittivity, and pydefect 0.10.1 for the correction"}, "notes": ["Charges from +1 to −1 were calculated, in a supercell of 64 atoms whose images lie 9.7 Å apart. There, at one mean-value k-point, away from Γ, VASP relaxed twelve defect structures with PBEsol, and then, with r²SCAN, the best at each charge that the defect held. A relaxation stops, often at its first step in the second functional, once it is predicted to gain under 4 meV more in the first or 8 meV in the second, and that gain is counted. One that runs out of steps may have up to 50 meV left. The size correction (after Kumagai and Oba) uses a static permittivity of 9.3 to 10.2 by axis.", "Each charge's spin was chosen at a k-point that splits degenerate levels, and in PBEsol unless another came close there, so a higher one may be the true one. Only the nearest neighbours are listed, so longer bonds may be left out.", "The remaining notes are on the crystal's structure and ground state.", "The gap in r²SCAN is typically 20 to 30% too narrow, by our tests."], "caution": "Some of these results are doubtful; see the notes after them.", "structure": {"cell": {"a": 4.83, "c": 9.564}, "sites": [["Mg", "4a", 0, 0, 0], ["Sn", "4b", 0, 0, 0.5], ["N", "8d", 0.254, 0.25, 0.125]], "relaxed_in": "r²SCAN", "starting_structure": "a calculated one from the Open Quantum Materials Database"}, "values": {"host_band_gap_eV": 2.18, "stable_charges": null, "transition_levels": [{"charges": "+1/0", "above_valence_band_eV": 2.02, "below_conduction_band_eV": 0.16}], "formation_energy_with_fermi_level_at_valence_band_top_eV": {"+1": 5.54, "0": 7.55, "-1": 10.06}, "formation_energy_with_fermi_level_in_mid_gap_eV": null, "growth_for_these_energies": {"chemical_potentials_from_elements_at_0_K_eV": {"N": -0.29, "Sn": 0.0}, "in_equilibrium_with": ["elemental Sn", "solid Mg₃N₂ from the Materials Project"]}, "unpaired_electrons": {"+1": null, "0": 1}, "capture_of_a_carrier": {"charge_before": 0, "captures": "hole", "zero_phonon_line_eV": 2.02, "relaxation_energy_eV": 0.45, "mean_phonon_energy_meV": 61, "huang_rhys_factor": 7.5, "classical_barrier_to_nonradiative_capture_eV": 1.34, "emission_peak_if_radiative_eV": 1.56, "emission_width_at_300_K_eV": 0.43}}, "ground_state": {"method": "r²SCAN", "program": "our DFT code", "energy_above_hull_meV_per_atom": 21, "magnetic_order": "none"}, "notes_on_the_results": {"notes": ["Aligned by the mean electrostatic potential, HSE06's valence-band top lies 0.54 eV below r²SCAN's, and its conduction-band bottom 0.12 eV above r²SCAN's, whose gap is 1.51 eV with the supercell's settings. These values leave out spin–orbit coupling, which hardly changes the ground state's gap. Unless it is said below, a deep level stays put while those edges move, so its depth changes by that edge's shift.", "No negative state was found to be stable in the gap (though the crossing (0/−1) lies only 0.33 eV inside the conduction band).", "At a charge of +1, it has 3 N at 1.37 Å, where Sn had 4 N at 2.07 Å (of which 1 N is now 2.91 Å away), and lies 0.7 Å off the site. At a charge of 0, with one unpaired electron and 51% of the atoms' spin on one N, it has 3 N at 1.43 Å, where Sn had 4 N at 2.07 Å (of which 1 N is now 2.82 Å away), and lies 0.6 Å off the site.", "At a charge of −1 it or the atoms near it can rearrange, but the best such structure that was found misses being stable by 0.33 eV where it comes nearest: it has 3 N at 1.29 to 1.46 Å, where Sn had 4 N at 2.07 Å (of which 1 N is now 2.86 Å away), and lies 0.5 Å off the site, and one N atom has moved 1.0 Å towards the defect's site.", "By these energies the crystal can't form from N₂ at 1000 K and 1 bar (−1.03 eV for N), so the growth that needs the least of that gas is taken, whether or not it is the best.", "At a charge of 0 the defect can capture a hole from the valence-band top, which frees 2.02 eV. The atoms then move, by 1.6 amu^½ Å in mass-weighted distance, and give 0.45 eV to phonons, so the emission peaks at 1.56 eV. Of that relaxation, 0.13 eV is the correction for the cell's size, mostly for the ions' polarisation beyond it. The motion and its forces are only those within the cell. By the forces that set off that motion, the phonons' mean energy is 61 meV, and so the Huang–Rhys factor is 7.5. That makes the band 0.39 eV wide at half its height in the cold, and 0.43 eV at 300 K. The two states' parabolas cross 1.3 eV up, which is the classical barrier to capture without light. Any error in HSE06's gap passes into these energies. Stiff modes rule the phonons' mean energy, so the Huang–Rhys factor is a lower bound. In our tests in GaN, this method's emission peaks were 0.15 to 0.9 eV too low.", "The spin isn't settled, since with two unpaired electrons the charge of +1 lies only about 0.13 eV higher than with none. Not every starting structure settled in the search for a distortion that traps an electron at a charge of +1, so a lower state at a charge of 0 may have been missed.", "A separate search, for the crystal's doping limits, found this defect lower, with a formation energy at the valence-band top of 4.05 eV at a charge of +2. So which charges are stable isn't settled, nor is any level or energy that this undercuts.", "These numbers aren't settled, and are only for information. The charges that came out stable are +1 and 0. In mid-gap the formation energy came out at 6.62 eV.", "The remaining notes are on the crystal's structure and ground state.", "The crystal lies 21 meV per atom above another structure of this formula, one from the Materials Project in space group Pna2_1."], "on_the_method": {"known_error": "This sort of defect wasn't checked systematically, but donors' levels deeper than 0.1 eV were 0.4 eV from measured ones on average, and anion vacancies' 0.6 eV; formation energies were 0.5 eV off for Schottky and Frenkel pairs, nearly all in halides, and a like calculation of neutral oxygen vacancies was 0.8 eV off."}}, "run_times": {"this_property": ["Our DFT code, HSE06 single point (8 atoms, 147 k-points): 7.6 min on 16 vCPUs (AMD EPYC).", "Our DFT code, r²SCAN single point with band energies (8 atoms, 6×6×6 k-mesh, bands at 4 k-points): 8 s on 4 vCPUs (AMD EPYC).", "Our DFT code, r²SCAN DFPT Γ-point phonons, permittivity and Born charges with their ground state (8 atoms, 200 k-points, further k-points of its own for the field's response): 28 s on 16 vCPUs (AMD EPYC).", "pydefect, finite-size charge corrections, 13 runs: 2 to 3 s each on 4 vCPUs, summing to 27 s.", "Its runs, timed or not, include those on the perfect crystal, and any on an element, but not those behind its hull of competing phases."]}}